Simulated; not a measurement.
{"series": "On the (10-14) face of a dichloride of the CdCl₂ type, a metal atom takes 2 Br in exchange for the surface's halide", "what_changes": "the compound", "about": "These values are gathered from the members' own records, and the series may have further members that aren't given here. A pair of members is compared in the methods that have both. The methods disagree on it if two put it in opposite orders, each by more than any stated margin, and it's otherwise too close to tell if one is within that margin. Signs are counted likewise. A percentage is null where the mean size is within the margin. Agreement between methods doesn't show that they're right.", "quantities": [{"quantity": "the energy to take up the last ligand from its acid, in eV", "methods_and_checks": ["A model of a step in thermal atomic layer etching. Materials and reagents are varied systematically, so this pair needn't be a known or workable etch. Each value is the energy of its equation's right side less the left, so a large positive one is a very unfavourable step. What isn't in square brackets is a gas. Each gas is the one written molecule, though some would condense or form dimers, as those of Al and Ga do strongly. Plane-wave PAW DFT, with no zero-point terms. Learned potentials proposed the structures, r²SCAN+rVV10 converged them, and any other method is a single point on those. RPBE has no dispersion term, so can put a state that dispersion binds, as it does a large adsorbed molecule, far too high. This sort missed our check against the temperatures at which chlorosilanes and TiCl₄ begin to etch fluoride powders, which tests only an order. Over 17 cases, the energy of an atom's whole removal from one flat face in r²SCAN+rVV10 put 28 of 38 like pairs (74%) in the measured order, where the mark was 75% and chance gives 50%. Those cases rest on seven slabs, and no other ligand or sort of surface was tested. With two or more ligands on the atom, one search alone can miss a far lower form. "], "members": [{"member": "CoCl₂", "note": "[Co with 1 Br] + HBr → [Co with 2 Br] + HCl. HSE06-D3(BJ) is less sure here.", "r²SCAN+rVV10": -0.12, "HSE06-D3(BJ)": -0.17, "rev-vdW-DF2": -0.15, "RPBE": -0.09, "ωB97M-V": -0.12}, {"member": "MgCl₂", "note": "[Mg with 1 Br] + HBr → [Mg with 2 Br] + HCl.", "r²SCAN+rVV10": -0.01, "HSE06-D3(BJ)": -0.07, "rev-vdW-DF2": 0.02, "RPBE": 0.06, "ωB97M-V": -0.02}, {"member": "MnCl₂", "note": "[Mn with 1 Br] + HBr → [Mn with 2 Br] + HCl.", "r²SCAN+rVV10": -0.1, "HSE06-D3(BJ)": -0.16, "rev-vdW-DF2": -0.09, "RPBE": -0.05, "ωB97M-V": -0.11}, {"member": "NiCl₂", "note": "[Ni with 1 Br] + HBr → [Ni with 2 Br] + HCl.", "r²SCAN+rVV10": -0.13, "HSE06-D3(BJ)": -0.18, "rev-vdW-DF2": -0.15, "RPBE": -0.09, "ωB97M-V": -0.12}], "agreement": {"margin": 0.03, "all methods but RPBE": {"on_each_member's_sign": {"agree": 3, "disagree": 0, "too_close_to_tell": 1}, "on_each_pair's_order": {"agree": 3, "disagree": 0, "too_close_to_tell": 3}}, "all methods": {"on_each_member's_sign": {"agree": 3, "disagree": 1}, "on_each_pair's_order": {"agree": 3, "disagree": 0, "too_close_to_tell": 3}}, "HSE06-D3(BJ) against r²SCAN+rVV10": {"on_each_member's_sign": {"agree": 3, "disagree": 0, "too_close_to_tell": 1}, "on_each_pair's_order": {"agree": 3, "disagree": 0, "too_close_to_tell": 3}, "mean_difference": -0.055, "mean_absolute_difference_as_percent_of_the_mean_size": 61.1, "mean_absolute_difference_in_changes_between_members_as_percent_of_their_mean_size": 10.5}, "rev-vdW-DF2 against r²SCAN+rVV10": {"on_each_member's_sign": {"agree": 3, "disagree": 0, "too_close_to_tell": 1}, "on_each_pair's_order": {"agree": 3, "disagree": 0, "too_close_to_tell": 3}, "mean_difference": -0.0025, "mean_absolute_difference_as_percent_of_the_mean_size": 25.0, "mean_absolute_difference_in_changes_between_members_as_percent_of_their_mean_size": 55.3}, "ωB97M-V against r²SCAN+rVV10": {"on_each_member's_sign": {"agree": 3, "disagree": 0, "too_close_to_tell": 1}, "on_each_pair's_order": {"agree": 3, "disagree": 0, "too_close_to_tell": 3}, "mean_difference": -0.0025, "mean_absolute_difference_as_percent_of_the_mean_size": 8.3, "mean_absolute_difference_in_changes_between_members_as_percent_of_their_mean_size": 18.4}, "RPBE against r²SCAN+rVV10": {"on_each_member's_sign": {"agree": 3, "disagree": 0, "too_close_to_tell": 1}, "on_each_pair's_order": {"agree": 3, "disagree": 0, "too_close_to_tell": 3}, "mean_difference": 0.0475, "mean_absolute_difference_as_percent_of_the_mean_size": 52.8, "mean_absolute_difference_in_changes_between_members_as_percent_of_their_mean_size": 34.2}}}, {"quantity": "the energy for the atom to leave with its ligands, in eV", "methods_and_checks": ["A model of a step in thermal atomic layer etching. Materials and reagents are varied systematically, so this pair needn't be a known or workable etch. Each value is the energy of its equation's right side less the left, so a large positive one is a very unfavourable step. What isn't in square brackets is a gas. Each gas is the one written molecule, though some would condense or form dimers, as those of Al and Ga do strongly. Plane-wave PAW DFT, with no zero-point terms. Learned potentials proposed the structures, r²SCAN+rVV10 converged them, and any other method is a single point on those. RPBE has no dispersion term, so can put a state that dispersion binds, as it does a large adsorbed molecule, far too high. This sort missed our check against the temperatures at which chlorosilanes and TiCl₄ begin to etch fluoride powders, which tests only an order. Over 17 cases, the energy of an atom's whole removal from one flat face in r²SCAN+rVV10 put 28 of 38 like pairs (74%) in the measured order, where the mark was 75% and chance gives 50%. Those cases rest on seven slabs, and no other ligand or sort of surface was tested. With two or more ligands on the atom, one search alone can miss a far lower form. "], "members": [{"member": "CoCl₂", "note": "[Co with 2 Br] → [vacancy] + CoBr₂. HSE06-D3(BJ) is less sure here.", "r²SCAN+rVV10": 2.83, "HSE06-D3(BJ)": 3.06, "rev-vdW-DF2": 2.15, "RPBE": 0.74, "ωB97M-V": 3.07}, {"member": "MgCl₂", "note": "[Mg with 2 Br] → [vacancy] + MgBr₂.", "r²SCAN+rVV10": 3.22, "HSE06-D3(BJ)": 3.41, "rev-vdW-DF2": 2.89, "RPBE": 1.69, "ωB97M-V": 3.26}, {"member": "MnCl₂", "note": "[Mn with 2 Br] → [vacancy] + MnBr₂.", "r²SCAN+rVV10": 2.81, "HSE06-D3(BJ)": 3.08, "rev-vdW-DF2": 2.32, "RPBE": 0.97, "ωB97M-V": 3.08}, {"member": "NiCl₂", "note": "[Ni with 2 Br] → [vacancy] + NiBr₂.", "r²SCAN+rVV10": 3.38, "HSE06-D3(BJ)": 3.35, "rev-vdW-DF2": 2.75, "RPBE": 1.24, "ωB97M-V": 3.44}], "agreement": {"margin": 0.03, "all methods but RPBE": {"on_each_member's_sign": {"agree": 4, "disagree": 0}, "on_each_pair's_order": {"agree": 4, "disagree": 1, "too_close_to_tell": 1}}, "all methods": {"on_each_member's_sign": {"agree": 4, "disagree": 0}, "on_each_pair's_order": {"agree": 4, "disagree": 1, "too_close_to_tell": 1}}, "HSE06-D3(BJ) against r²SCAN+rVV10": {"on_each_member's_sign": {"agree": 4, "disagree": 0}, "on_each_pair's_order": {"agree": 4, "disagree": 1, "too_close_to_tell": 1}, "mean_difference": 0.165, "mean_absolute_difference_as_percent_of_the_mean_size": 5.9, "mean_absolute_difference_in_changes_between_members_as_percent_of_their_mean_size": 44.8}, "rev-vdW-DF2 against r²SCAN+rVV10": {"on_each_member's_sign": {"agree": 4, "disagree": 0}, "on_each_pair's_order": {"agree": 4, "disagree": 1, "too_close_to_tell": 1}, "mean_difference": -0.533, "mean_absolute_difference_as_percent_of_the_mean_size": 17.4, "mean_absolute_difference_in_changes_between_members_as_percent_of_their_mean_size": 56.7}, "ωB97M-V against r²SCAN+rVV10": {"on_each_member's_sign": {"agree": 4, "disagree": 0}, "on_each_pair's_order": {"agree": 5, "disagree": 0, "too_close_to_tell": 1}, "mean_difference": 0.152, "mean_absolute_difference_as_percent_of_the_mean_size": 5.0, "mean_absolute_difference_in_changes_between_members_as_percent_of_their_mean_size": 41.4}, "RPBE against r²SCAN+rVV10": {"on_each_member's_sign": {"agree": 4, "disagree": 0}, "on_each_pair's_order": {"agree": 4, "disagree": 1, "too_close_to_tell": 1}, "mean_difference": -1.9, "mean_absolute_difference_as_percent_of_the_mean_size": 62.1, "mean_absolute_difference_in_changes_between_members_as_percent_of_their_mean_size": 99.0}}}, {"quantity": "the energy of the whole removal from this site, in eV", "methods_and_checks": ["A model of a step in thermal atomic layer etching. Materials and reagents are varied systematically, so this pair needn't be a known or workable etch. Each value is the energy of its equation's right side less the left, so a large positive one is a very unfavourable step. What isn't in square brackets is a gas. Each gas is the one written molecule, though some would condense or form dimers, as those of Al and Ga do strongly. Plane-wave PAW DFT, with no zero-point terms. Learned potentials proposed the structures, r²SCAN+rVV10 converged them, and any other method is a single point on those. RPBE has no dispersion term, so can put a state that dispersion binds, as it does a large adsorbed molecule, far too high. This sort missed our check against the temperatures at which chlorosilanes and TiCl₄ begin to etch fluoride powders, which tests only an order. Over 17 cases, the energy of an atom's whole removal from one flat face in r²SCAN+rVV10 put 28 of 38 like pairs (74%) in the measured order, where the mark was 75% and chance gives 50%. Those cases rest on seven slabs, and no other ligand or sort of surface was tested. With two or more ligands on the atom, one search alone can miss a far lower form. "], "members": [{"member": "CoCl₂", "note": "[surface] + 2 HBr → [vacancy] + CoBr₂ + 2 HCl. HSE06-D3(BJ) is less sure here.", "r²SCAN+rVV10": 2.58, "HSE06-D3(BJ)": 2.73, "rev-vdW-DF2": 1.85, "RPBE": 0.59, "ωB97M-V": 2.85}, {"member": "MgCl₂", "note": "[surface] + 2 HBr → [vacancy] + MgBr₂ + 2 HCl.", "r²SCAN+rVV10": 3.2, "HSE06-D3(BJ)": 3.26, "rev-vdW-DF2": 2.91, "RPBE": 1.81, "ωB97M-V": 3.21}, {"member": "MnCl₂", "note": "[surface] + 2 HBr → [vacancy] + MnBr₂ + 2 HCl.", "r²SCAN+rVV10": 2.6, "HSE06-D3(BJ)": 2.75, "rev-vdW-DF2": 2.13, "RPBE": 0.86, "ωB97M-V": 2.85}, {"member": "NiCl₂", "note": "[surface] + 2 HBr → [vacancy] + NiBr₂ + 2 HCl.", "r²SCAN+rVV10": 3.11, "HSE06-D3(BJ)": 2.98, "rev-vdW-DF2": 2.43, "RPBE": 1.05, "ωB97M-V": 3.18}], "agreement": {"margin": 0.03, "all methods but RPBE": {"on_each_member's_sign": {"agree": 4, "disagree": 0}, "on_each_pair's_order": {"agree": 4, "disagree": 0, "too_close_to_tell": 2}}, "all methods": {"on_each_member's_sign": {"agree": 4, "disagree": 0}, "on_each_pair's_order": {"agree": 4, "disagree": 0, "too_close_to_tell": 2}}, "HSE06-D3(BJ) against r²SCAN+rVV10": {"on_each_member's_sign": {"agree": 4, "disagree": 0}, "on_each_pair's_order": {"agree": 5, "disagree": 0, "too_close_to_tell": 1}, "mean_difference": 0.0575, "mean_absolute_difference_as_percent_of_the_mean_size": 4.3, "mean_absolute_difference_in_changes_between_members_as_percent_of_their_mean_size": 39.2}, "rev-vdW-DF2 against r²SCAN+rVV10": {"on_each_member's_sign": {"agree": 4, "disagree": 0}, "on_each_pair's_order": {"agree": 5, "disagree": 0, "too_close_to_tell": 1}, "mean_difference": -0.542, "mean_absolute_difference_as_percent_of_the_mean_size": 18.9, "mean_absolute_difference_in_changes_between_members_as_percent_of_their_mean_size": 64.6}, "ωB97M-V against r²SCAN+rVV10": {"on_each_member's_sign": {"agree": 4, "disagree": 0}, "on_each_pair's_order": {"agree": 4, "disagree": 0, "too_close_to_tell": 2}, "mean_difference": 0.15, "mean_absolute_difference_as_percent_of_the_mean_size": 5.2, "mean_absolute_difference_in_changes_between_members_as_percent_of_their_mean_size": 40.5}, "RPBE against r²SCAN+rVV10": {"on_each_member's_sign": {"agree": 4, "disagree": 0}, "on_each_pair's_order": {"agree": 5, "disagree": 0, "too_close_to_tell": 1}, "mean_difference": -1.79, "mean_absolute_difference_as_percent_of_the_mean_size": 62.5, "mean_absolute_difference_in_changes_between_members_as_percent_of_their_mean_size": 95.4}}}, {"quantity": "the energy of the whole removal from the bulk crystal, in eV", "methods_and_checks": ["A model of a step in thermal atomic layer etching. Materials and reagents are varied systematically, so this pair needn't be a known or workable etch. Each value is the energy of its equation's right side less the left, so a large positive one is a very unfavourable step. What isn't in square brackets is a gas. Each gas is the one written molecule, though some would condense or form dimers, as those of Al and Ga do strongly. Plane-wave PAW DFT, with no zero-point terms. Learned potentials proposed the structures, r²SCAN+rVV10 converged them, and any other method is a single point on those. RPBE has no dispersion term, so can put a state that dispersion binds, as it does a large adsorbed molecule, far too high. This sort missed our check against the temperatures at which chlorosilanes and TiCl₄ begin to etch fluoride powders, which tests only an order. Over 17 cases, the energy of an atom's whole removal from one flat face in r²SCAN+rVV10 put 28 of 38 like pairs (74%) in the measured order, where the mark was 75% and chance gives 50%. Those cases rest on seven slabs, and no other ligand or sort of surface was tested. With two or more ligands on the atom, one search alone can miss a far lower form. "], "members": [{"member": "CoCl₂", "note": "[Co's share of the crystal] + 2 HBr → CoBr₂ + 2 HCl.", "r²SCAN+rVV10": 2.03, "HSE06-D3(BJ)": 2.06, "rev-vdW-DF2": 1.62, "RPBE": 0.48, "ωB97M-V": 2.12}, {"member": "MgCl₂", "note": "[Mg's share of the crystal] + 2 HBr → MgBr₂ + 2 HCl.", "r²SCAN+rVV10": 2.52, "HSE06-D3(BJ)": 2.56, "rev-vdW-DF2": 2.26, "RPBE": 1.35, "ωB97M-V": 2.52}, {"member": "MnCl₂", "note": "[Mn's share of the crystal] + 2 HBr → MnBr₂ + 2 HCl.", "r²SCAN+rVV10": 2.08, "HSE06-D3(BJ)": 2.15, "rev-vdW-DF2": 1.72, "RPBE": 0.66, "ωB97M-V": 2.23}, {"member": "NiCl₂", "note": "[Ni's share of the crystal] + 2 HBr → NiBr₂ + 2 HCl.", "r²SCAN+rVV10": 2.3, "HSE06-D3(BJ)": 2.24, "rev-vdW-DF2": 1.71, "RPBE": 0.55, "ωB97M-V": 2.34}], "agreement": {"margin": 0.03, "all methods but RPBE": {"on_each_member's_sign": {"agree": 4, "disagree": 0}, "on_each_pair's_order": {"agree": 5, "disagree": 0, "too_close_to_tell": 1}}, "all methods": {"on_each_member's_sign": {"agree": 4, "disagree": 0}, "on_each_pair's_order": {"agree": 5, "disagree": 1}}, "HSE06-D3(BJ) against r²SCAN+rVV10": {"on_each_member's_sign": {"agree": 4, "disagree": 0}, "on_each_pair's_order": {"agree": 6, "disagree": 0}, "mean_difference": 0.02, "mean_absolute_difference_as_percent_of_the_mean_size": 2.2, "mean_absolute_difference_in_changes_between_members_as_percent_of_their_mean_size": 23.7}, "rev-vdW-DF2 against r²SCAN+rVV10": {"on_each_member's_sign": {"agree": 4, "disagree": 0}, "on_each_pair's_order": {"agree": 5, "disagree": 0, "too_close_to_tell": 1}, "mean_difference": -0.405, "mean_absolute_difference_as_percent_of_the_mean_size": 18.1, "mean_absolute_difference_in_changes_between_members_as_percent_of_their_mean_size": 61.5}, "ωB97M-V against r²SCAN+rVV10": {"on_each_member's_sign": {"agree": 4, "disagree": 0}, "on_each_pair's_order": {"agree": 6, "disagree": 0}, "mean_difference": 0.07, "mean_absolute_difference_as_percent_of_the_mean_size": 3.1, "mean_absolute_difference_in_changes_between_members_as_percent_of_their_mean_size": 29.6}, "RPBE against r²SCAN+rVV10": {"on_each_member's_sign": {"agree": 4, "disagree": 0}, "on_each_pair's_order": {"agree": 5, "disagree": 1}, "mean_difference": -1.47, "mean_absolute_difference_as_percent_of_the_mean_size": 66.0, "mean_absolute_difference_in_changes_between_members_as_percent_of_their_mean_size": 110.7}}}]}